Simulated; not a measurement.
{"formula": "ZnTe", "space_group": "F-43m", "property": "a dopant's or impurity's charge states, levels and formation energy", "of": {"defect": "interstitial Co"}, "series": ["Guests between the atoms in ZnTe (F-43m)", "Co between the atoms in different crystals"], "results": {"r²SCAN+rVV10": {"method": {"name": "r²SCAN+rVV10 supercell at one k-point, searched from several starting structures in PBEsol, with more supplied afterwards, corrected for its size, and set against HSE06's band edges, with the energies of the states that are stable or nearly so from a larger supercell of 128 atoms", "program": "VASP 6.6.1 for the supercells and the alignment of the band edges, and our DFT code for the host's permittivities, gap in HSE06 and competing phases, with our own scripts for the search, the relaxations and the size correction", "known_error": "As it's run here, against 10 measured levels of interstitials (all in Si or Ge), this method was 0.08 eV off on average, or 7% of the gap (18% at worst), where guessing mid-gap is 27% off. Any that it didn't find in the gap (2) count as at its edge. That passed our mark. The tests of the method as it's run here weren't blind: the calculation, and our rules for which values count, were refined after results on those cases had been seen, though nothing was fitted to them. Formation energies were checked only for 8 interstitial 3d metals in Si, and were 0.43 eV (16%) from measured ones on average, and mostly too low.", "formation_energies": "They are VASP's, all lowered by 0.05 eV, which is our DFT code's difference from it on single points at a charge of +1, each with its own elements. That is because VASP's PAW files here are lighter."}, "values": {"host_band_gap_in_HSE06_eV": 2.32, "stable_charges": [1, 0, -1], "transition_levels": [{"charges": "+1/0", "below_conduction_band_eV": 0.54}, {"charges": "0/-1", "above_valence_band_eV": 1.88, "below_conduction_band_eV": 0.45}], "formation_energy_with_fermi_level_at_valence_band_top_eV": {"+2": 1.11, "+1": 0.85, "0": 2.64, "-1": 4.51, "-2": 7.05}, "formation_energy_with_fermi_level_in_mid_gap_eV": 2.02, "growth_for_these_energies": {"favours_the_defect": "most", "chemical_potentials_from_elements_at_0_K_eV": {"Co": 0.0}, "in_equilibrium_with": ["elemental Co"]}, "unpaired_electrons": {"+1": 2, "0": 1, "-1": 2}}, "bader_charges": {"method": "Bader's partition of r²SCAN+rVV10's density in our DFT code, on VASP's structures and spins, in units of e. They are usually much smaller than formal charges.", "by_the_cell's_charge": {"+1": {"guest": 0.45, "nearest_neighbours": [{"element": "Zn", "count": 4, "mean_charge": 0.56, "in_the_perfect_crystal": 0.6}, {"element": "Te", "count": 6, "mean_charge": -0.59, "in_the_perfect_crystal": -0.6}]}, "0": {"guest": 0.11, "nearest_neighbours": [{"element": "Zn", "count": 3, "mean_charge": 0.53, "in_the_perfect_crystal": 0.6}, {"element": "Te", "count": 3, "mean_charge": -0.58, "in_the_perfect_crystal": -0.6}]}, "−1": {"guest": 0.23, "nearest_neighbours": [{"element": "Zn", "count": 1, "mean_charge": 0.09, "in_the_perfect_crystal": 0.6}, {"element": "Te", "count": 4, "mean_charge": -0.57, "in_the_perfect_crystal": -0.6}]}}}, "second_code": {"method": "Our DFT code repeated the stable states in r²SCAN+rVV10 as single points on VASP's structures and spins, with its own PAW files and its own energies of the elements. It then searched each for a lower electronic state, with the spin free and the atoms held. The structures, the band edges, any change in a larger supercell and any hydrogen-like estimate are taken from the first calculation, so those aren't checked.", "levels_above_valence_band": {"(+1/0)": {"dft_eV": 1.81, "difference_as_percent_of_the_gap": 1.1}, "(0/−1)": {"VASP_eV": 1.88, "dft_eV": 1.9, "difference_as_percent_of_the_gap": 1.1}}, "formation_energy_from_the_elements_in_mid_gap": {"VASP_eV": 2.07, "dft_eV": 2.02, "difference_as_percent": -2.6}, "search_by_charge": {"+1": "It found no state more than 0.05 eV lower.", "0": "It found no state more than 0.05 eV lower.", "−1": "It found no state more than 0.05 eV lower."}}}, "HSE06": {"method": {"name": "HSE06 supercell at one k-point, with the atoms relaxed from where r²SCAN+rVV10 left them after a search in PBEsol, and also from where the other hybrid did, and from the structures that were supplied afterwards, and corrected for its size, with r²SCAN+rVV10's changes of energy in a larger supercell of 128 atoms", "program": "Our DFT code, after the semilocal runs in VASP 6.6.1, with our own scripts for the search, the relaxations and the size correction", "known_error": "As it's run here, against 9 measured levels of interstitials (all in Si or Ge), this method was 0.13 eV off on average, or 12% of the gap (28% at worst), where guessing mid-gap is 26% off. Any that it didn't find in the gap (2) count as at its edge. That missed our pass mark, since it lacked over a fifth of the levels. It gave no value for 1 more. The tests of the method as it's run here weren't blind: the calculation, and our rules for which values count, were refined after results on those cases had been seen, though nothing was fitted to them."}, "values": {"host_band_gap_eV": 2.32, "stable_charges": [1, -1], "transition_levels": [{"charges": "+1/-1", "above_valence_band_eV": 2.04, "below_conduction_band_eV": 0.28}]}}, "DD-RSH-CAM": {"method": {"name": "DD-RSH-CAM supercell at one k-point, with the atoms relaxed from where r²SCAN+rVV10 left them after a search in PBEsol, and also from where the other hybrid did, and from the structures that were supplied afterwards, and corrected for its size, with r²SCAN+rVV10's changes of energy in a larger supercell of 128 atoms", "program": "Our DFT code, after the semilocal runs in VASP 6.6.1, with our own scripts for the search, the relaxations and the size correction", "known_error": "As it's run here, against 9 measured levels of interstitials (all in Si or Ge), this method was 0.23 eV off on average, or 20% of the gap (54% at worst), and mostly too high, where guessing mid-gap is 26% off. Any that it didn't find in the gap (2) count as at its edge. That missed our pass mark, since it lacked over a fifth of the levels. It gave no value for 1 more. The tests of the method as it's run here weren't blind: the calculation, and our rules for which values count, were refined after results on those cases had been seen, though nothing was fitted to them."}, "values": {"host_band_gap_eV": 2.81, "stable_charges": null, "transition_levels": [{"charges": "+2/+1", "above_valence_band_eV": 0.31, "below_conduction_band_eV": 2.5}, {"charges": "+1/-1", "above_valence_band_eV": null, "below_conduction_band_eV": null}]}}}, "formation_energy_from_the_elements_in_mid_gap": {"about": "The guest comes from its element at 0 K, and any atom that it replaces returns to its own, so no compound limits their chemical potentials. The Fermi level is in the middle of HSE06's gap, and each method has its own lowest charge there. The elements have r²SCAN's structures and magnetic orders in each method, but for weak moments and moves worth under 0.05 eV, and any change that r²SCAN found in a larger supercell is added in each. Unless it's noted otherwise, the r²SCAN and rev-vdW-DF2 values are VASP's, shifted by our DFT code's difference from it on single points in r²SCAN. The HSE06 value comes from the same code and supercells as its levels, with no dispersion forces. The rev-vdW-DF2 value comes from single points in VASP on r²SCAN's structures and spins, at each charge within 0.5 eV of the lowest in r²SCAN. HSE06's and rev-vdW-DF2's formation energies haven't been checked against measurements. HSE06's value rests on elemental Co, and a hybrid is poorly suited to a magnetic metal.", "r²SCAN+rVV10": {"program": "VASP, shifted towards our DFT code", "charge": 1, "energy_eV": 2.02}, "HSE06": {"program": "our DFT code", "charge": 1, "energy_eV": 1.18, "by_charge_with_fermi_level_at_valence_band_top_eV": {"+1": 0.02, "−1": 4.1}}, "rev-vdW-DF2": {"program": "VASP, shifted towards our DFT code", "charge": 1, "energy_eV": 2.52}, "agreement": {"on_the_sign": "they agree", "spread_eV": 1.34, "spread_as_percent_of_the_mean_size": 70}}, "explaining_quantities": {"about": "These are for the first supercell, and the charges that came out stable, except those whose energy is only an estimate. Each functional relaxes from the last one's structure, and stops once it's predicted to gain under 8 meV more (16 in r²SCAN, after its first step), so distances may be a few hundredths of an Å off its own minimum, or still the last one's. One k-point can split bonds that should be equal, by as much as 6% for a soft centre in a narrow gap, and so a splitting of that size doesn't show a real distortion. A guest's move off its site may be false too. Orbitals are Kohn–Sham ones at the supercell's one k-point, which misses the band edges, and count from that functional's own valence-band top with no correction for the cell's charge, so they aren't transition levels. The nearest atoms needn't all be bonded.", "host_band_edges_on_r²SCAN+rVV10's_structure_with_the_mean_potentials_aligned": {"r²SCAN+rVV10": {"valence_band_top_eV": 0.0, "conduction_band_bottom_eV": 1.84}, "HSE06": {"valence_band_top_eV": -0.28, "conduction_band_bottom_eV": 2.05}}, "host_static_permittivity_in_r²SCAN_principal_values": [10.3, 10.3, 10.3], "r²SCAN+rVV10": {"moments_and_shares": "within VASP's atomic spheres", "by_charge": {"+1": {"nearest_atoms_Å": {"Zn": [2.67, 2.68, 2.69, 2.72], "Te": [3.02, 3.02, 3.03, 3.05, 3.07, 3.08]}, "largest_move_of_a_host_atom_Å": 0.07, "the_cell's_moment_μB": 2, "moment_on_the_guest_μB": 1.89, "highest_filled_orbital": {"eV": -0.11, "percent_on_the_guest": 18}, "lowest_empty_orbital": {"eV": 2.0, "percent_on_the_guest": 34}}, "0": {"no_atom_moved_in_this_functional": true, "nearest_atoms_Å": {"Zn": [2.49, 2.5, 2.52], "Te": [2.59, 2.59, 2.6]}, "largest_move_of_a_host_atom_Å": 0.1, "the_cell's_moment_μB": 1, "moment_on_the_guest_μB": 1.18, "highest_filled_orbital": {"eV": 1.22, "percent_on_the_guest": 74}, "lowest_empty_orbital": {"eV": 2.26, "percent_on_the_guest": 72}}, "-1": {"nearest_atoms_Å": {"Zn": [2.39], "Te": [2.57, 2.57, 2.58, 2.59]}, "largest_move_of_a_host_atom_Å": 2.58, "the_cell's_moment_μB": 2, "moment_on_the_guest_μB": 1.6, "highest_filled_orbital": {"eV": 1.44, "percent_on_the_guest": 17}, "lowest_empty_orbital": {"eV": 2.37, "percent_on_the_guest": 27}}}}, "HSE06": {"moments_and_shares": "Hirshfeld's and Voronoi's, in our DFT code", "by_charge": {"+1": {"nearest_atoms_Å": {"Zn": [2.7, 2.71, 2.72, 2.75], "Te": [3.0, 3.0, 3.01, 3.03, 3.04, 3.05]}, "largest_move_of_a_host_atom_Å": 0.09, "the_cell's_moment_μB": 2, "moment_on_the_guest_μB": 1.91, "highest_filled_orbital": {"eV": -0.17, "percent_on_the_guest": 1}, "lowest_empty_orbital": {"eV": 2.59, "percent_on_the_guest": 25}}, "-1": {"nearest_atoms_Å": {"Zn": [2.42], "Te": [2.6, 2.61, 2.62, 2.63]}, "largest_move_of_a_host_atom_Å": 2.58, "the_cell's_moment_μB": 2, "moment_on_the_guest_μB": 1.75, "highest_filled_orbital": {"eV": 1.63, "percent_on_the_guest": 6}, "lowest_empty_orbital": {"eV": 3.03, "percent_on_the_guest": 5}}}}, "DD-RSH-CAM": {"moments_and_shares": "Hirshfeld's and Voronoi's, in our DFT code", "by_charge": {"+2": {"is_settled": false, "nearest_atoms_Å": {"Te": [2.59, 2.59, 2.6], "Zn": [2.78, 2.78, 2.82]}, "largest_move_of_a_host_atom_Å": 0.25, "the_cell's_moment_μB": 3, "moment_on_the_guest_μB": 2.76, "highest_filled_orbital": {"eV": -0.19, "percent_on_the_guest": 0}, "lowest_empty_orbital": {"eV": 2.4, "percent_on_the_guest": 41}}, "+1": {"is_settled": false, "nearest_atoms_Å": {"Zn": [2.74, 2.75, 2.75, 2.77], "Te": [3.0, 3.01, 3.01, 3.02, 3.04, 3.04]}, "largest_move_of_a_host_atom_Å": 0.12, "the_cell's_moment_μB": 2, "moment_on_the_guest_μB": 1.97, "highest_filled_orbital": {"eV": -0.17, "percent_on_the_guest": 0}, "lowest_empty_orbital": {"eV": 2.99, "percent_on_the_guest": 24}}, "-1": {"is_settled": false, "nearest_atoms_Å": {"Zn": [2.49], "Te": [2.6, 2.64, 2.67, 2.68]}, "largest_move_of_a_host_atom_Å": 2.59, "the_cell's_moment_μB": 2, "moment_on_the_guest_μB": 1.92, "highest_filled_orbital": {"eV": 1.75, "percent_on_the_guest": 3}, "lowest_empty_orbital": {"eV": 3.46, "percent_on_the_guest": 1}}}}}, "structure": {"host": {"relaxed_in": "r²SCAN+rVV10", "relaxed_by": "our DFT code", "cell": {"a": 6.081}, "sites": [["Zn", "4a", 0, 0, 0], ["Te", "4c", 0.25, 0.25, 0.25]], "starting_structure": "a measured one from the Crystallography Open Database"}, "defect_in_r²SCAN+rVV10": {"supercell_vectors_Å": [[9.122, 0.0, -9.122], [0.0, 9.122, -9.122], [9.122, 9.122, 0.0]], "the_16_nearest_atoms_from_the_guest_by_charge_Å": {"+1": [["Zn", 1.56, 1.54, 1.53], ["Zn", -1.53, 1.54, -1.58], ["Zn", -1.54, -1.58, 1.54], ["Zn", 1.56, -1.57, -1.58], ["Te", 0.01, -0.03, 3.02], ["Te", 0.01, 3.02, -0.02], ["Te", -3.03, -0.03, -0.03], ["Te", 3.05, -0.03, -0.02], ["Te", 0.01, -0.03, -3.07], ["Te", 0.01, -3.08, -0.02], ["Zn", -1.53, 1.52, 4.55], ["Zn", -4.56, 1.52, 1.52], ["Zn", -1.53, 4.56, 1.52], ["Zn", 1.56, -1.56, 4.55], ["Zn", -4.56, -1.56, -1.56], ["Zn", 1.56, 4.56, -1.57]], "0": [["Zn", 0.75, -2.27, -0.73], ["Zn", -2.26, 0.76, -0.75], ["Zn", 0.75, 0.76, 2.28], ["Te", -0.75, 2.36, 0.76], ["Te", -0.77, -0.76, -2.36], ["Te", 2.36, -0.75, 0.77], ["Te", 2.26, 2.26, -2.27], ["Te", -3.8, -0.78, 0.77], ["Te", -0.76, -0.78, 3.81], ["Zn", -2.29, -2.29, 2.3], ["Te", -0.77, -3.82, 0.78], ["Zn", 0.78, 0.77, -3.83], ["Zn", 3.84, 0.78, -0.77], ["Zn", 0.78, 3.84, -0.76], ["Te", 2.25, -3.79, -2.25], ["Te", -3.79, 2.26, -2.26]], "-1": [["Zn", 1.35, -1.42, 1.37], ["Te", 1.37, 1.67, 1.4], ["Te", -1.52, 1.44, -1.49], ["Te", 1.33, -1.44, -1.68], ["Te", -1.69, -1.42, 1.35], ["Zn", 2.88, 0.12, 2.91], ["Zn", 2.92, -2.98, -0.23], ["Zn", -0.25, -2.97, 2.94], ["Zn", 2.89, 0.05, -3.15], ["Zn", 2.9, 3.14, -0.1], ["Zn", -0.13, 3.15, 2.93], ["Zn", -3.18, 0.05, 2.91], ["Zn", -0.18, 3.04, -3.07], ["Zn", -3.08, 3.04, -0.15], ["Zn", -0.12, -2.97, -3.17], ["Zn", -3.19, -2.96, -0.09]]}}}, "notes": {"on all the methods": ["Charges from +3 to −3 were calculated, in a supercell of 54 atoms whose images lie 12.9 Å apart. There, at one mean-value k-point, away from Γ, VASP relaxed 115 defect structures with PBEsol, and then, with r²SCAN+rVV10, the best at each charge that the defect held. A relaxation stops, often at its first step in the second functional, once it is predicted to gain under 4 meV more in the first or 8 meV in the second (16 after its first step), and that gain is counted. One that runs out of steps may have up to 50 meV left. The size correction (after Kumagai and Oba) uses a static permittivity of 10.3. Of the structures in PBEsol, 60 began from random places, at charges of +2, +1, 0, −1 and −2, and nine of these came to no usable end. Where PBEsol left other forms near the best there, the lowest few were relaxed in r²SCAN+rVV10 too. Last, seven in PBEsol began from the best structure of a nearby charge. That stage, with its finds carried to nearby charges, lowered the first supercell's own state by 0.06 eV at +2 and 0.27 eV at 0. After all that, one more structure was supplied, since other runs of ours suggested a lower state or a further stable charge. At −1 there was one that we had reached by relaxations, at this charge or others, from a structure that our searches by DFT had found for another guest in this crystal. That one was relaxed in r²SCAN+rVV10 in the first supercell and, if it was sound there, in the larger one, which decides. That lowered r²SCAN+rVV10's own state by 0.30 eV at −1. Each form that we had reached so was also tried in PBEsol at any nearby charge where it seemed promising, and only the best were supplied.", "But for what was supplied, only its likeliest places and some random ones were calculated, so a lower one may have been missed.", "A guest that takes a host atom's site, and leaves that atom between the others, can count as this defect too, but the search often misses such forms. The values aren't compared with those of the two as separate defects, which may cost less.", "At a charge of −1 it has in effect taken one Zn's site in the first supercell, so the atom without a site is the host's.", "Only the nearest neighbours are listed, so longer bonds may be left out.", "Every value leaves out spin–orbit coupling, which in r²SCAN+rVV10 narrows the host's gap by 0.27 eV (15%).", "The host was relaxed with its symmetry kept. On a coarser k-mesh that both codes took, VASP's gap with the supercell's PAW files differs from our DFT code's in HSE06 by −0.140 eV (−6.0%), and in DD-RSH-CAM by −0.109 eV (−3.9%). The conduction-band bottom is set by our DFT code's gap, so depths below it from VASP's cells would change by as much against VASP's own.", "DD-RSH-CAM's share of exact exchange comes from the electronic permittivity in r²SCAN, and wasn't made self-consistent. Fitted to the screening in the random-phase approximation on r²SCAN's bands, its inverse range is 1.19 Å⁻¹.", "The search can still miss a lower structure. In 91 settled defects of a random sample, twelve further random starting structures at each charge that they held lowered the least energy at some Fermi level by over 0.1 eV in 11, in r²SCAN's first supercell. The median of those falls was 0.4 eV (17% of the gap), and the largest 1.9 eV. Counting unstable charges too, 27 of 424 states fell by over 0.1 eV. This record's values include no such further random structures.", "At a charge of +2 and 0, the stage with random starts replaced the search's earlier state, for a gain of under 0.5 eV. That earlier state didn't go on to any larger supercell or hybrid, where it could be the lower. ", "To scale any error here, 0.1 eV is 4.3% of this crystal's gap in HSE06. The tests and other runs of ours that the methods' notes cite mostly used earlier builds of the programs."], "on r²SCAN+rVV10": ["Aligned by the mean electrostatic potential, HSE06's valence-band top lies 0.28 eV below r²SCAN+rVV10's, and its conduction-band bottom 0.21 eV above r²SCAN+rVV10's, whose gap is 1.84 eV with the supercell's settings. Unless it is said below, a deep level stays put while those edges move, so its depth changes by that edge's shift.", "With r²SCAN+rVV10, VASP also relaxed the states that are stable or nearly so in a larger supercell, of 128 atoms whose images lie 17.2 Å apart, and corrected them likewise. That changed their energies by +0.01 eV at +2, 0.00 eV at +1, +0.03 eV at 0, +0.02 eV at −1 and 0.00 eV at −2. The results include those changes, while the structures and the relaxation that follows a capture are the first cell's. Any other charge takes the change of the nearest one that was repeated. Counting from the valence-band top, the first cell alone gave (+1/0) at 1.76 eV; (0/−1) at 1.88 eV.", "At a charge of +1, with two unpaired electrons and 96% of the atoms' spin on one Co, it has 4 Zn at 2.67 to 2.72 Å and 6 Te at 3.02 to 3.08 Å. At a charge of 0, with one unpaired electron and 90% of the atoms' spin on one Co, it has 3 Zn at 2.50 Å and 3 Te at 2.59 Å. At a charge of −1, with two unpaired electrons and 87% of the atoms' spin on one Co, it has 1 Zn at 2.39 Å and 4 Te at 2.58 Å, and one Zn atom has moved 2.6 Å away from it.", "Its luminescence isn't settled, since in one parabola the forces would account for under half of the relaxation within the cell (as where a bond forms or breaks, or more rarely where one k-point sets the two states' unlike orientations apart in energy). The atoms then move, by 10.3 amu^½ Å in mass-weighted distance. Any error in HSE06's gap passes into these energies.", "Where Co has a partly filled d or f shell, its levels are less sure, since r²SCAN misplaces such a shell.", "With the Fermi level at the valence-band top, the formation energy is 10.21 eV at a charge of −3. By these runs that charge is never stable, and in a larger cell the defect may not keep it.", "The charge 0 is stable by only 0.04 eV, which is within this method's error, so it may not be stable at all.", "The chemical potentials rest on energies at 0 K in r²SCAN+rVV10, by our DFT code, of the elements, the host and any competing phases, each relaxed within its symmetry and searched for lower magnetic states in small cells. Those phases were picked from lists of known and predicted crystals by earlier calculations and learned potentials' estimates, so one may have been missed. Unmeasured cells that seem to be only the host with a little of the guest weren't counted."], "on HSE06": ["Our DFT code then relaxed the perfect cell and ten of the defect's structures in HSE06, on the same lattice but without dispersion forces. The perfect cell's atoms hardly moved. The valence-band top is the perfect cell's highest level, moved by HSE06's step from its k-point to the true top, and the gap of 2.3 eV is HSE06's by our DFT code.", "At each structure's end our DFT code searched for a lower electronic state, with the net spin free. The atoms were held in that search, so it can miss a state that is lower only once they have moved. For the states that count it found none more than 0.03 eV lower.", "At a charge of 0 the defect was also relaxed from the structure and spin that it has in DD-RSH-CAM, which gave no clearly lower state that it holds tightly. Last, this hybrid relaxed the defect straight from each supplied structure. At −1 that gave the state that counts, whose gain on relaxing is from there.", "With r²SCAN+rVV10, VASP also relaxed the states that are stable or nearly so in a larger supercell, of 128 atoms whose images lie 17.2 Å apart, and corrected them likewise. That changed their energies by +0.01 eV at +2, 0.00 eV at +1, +0.03 eV at 0, +0.02 eV at −1 and 0.00 eV at −2. HSE06 wasn't run in that cell, and its energies at those charges are given the same changes. Any other charge takes the change of the nearest one that was repeated.", "As the Fermi level rises through the gap, the defect's charge goes from +1 to −1. (+1/−1) lies 2.04 eV above the valence-band top and 0.28 eV below the conduction-band bottom. It takes more than one electron at once (negative U), and there the charge 0 lies 0.20 eV higher.", "At a charge of +1, with two unpaired electrons and 95% of the atoms' spin on one Co, it has 4 Zn at 2.70 to 2.75 Å and 6 Te at 3.00 to 3.05 Å. At a charge of −1, with two unpaired electrons and 85% of the atoms' spin on one Co, it has 1 Zn at 2.42 Å and 4 Te at 2.60 to 2.63 Å, and one Zn atom has moved 2.6 Å away from it.", "The defect's own relaxation in HSE06 gained 0.04 eV at +2, 0.02 eV at +1, 0.01 eV at 0, 0.02 eV at −1, 0.02 eV at −2 and 0.02 eV at −3.", "The following capture's numbers are only for information, and aren't settled, since one of its two states isn't counted as stable. At a charge of −1 the defect can capture a hole from the valence-band top, which frees 1.85 eV. The atoms then rearrange, by 27.8 amu^½ Å in mass-weighted distance, and give 0.04 eV to phonons, so the emission peaks at 1.81 eV. Of that relaxation, 0.03 eV is the correction for the cell's size, mostly for the ions' polarisation beyond it. The motion and its forces are only those within the cell. An atom moves by 1.5 Å or more, even to the nearest copy of the final structure. They relax too little within the cell for the phonons' energy to be told from noise, but by a classical estimate the band is 0.11 eV wide at half its height at 300 K. The two states' parabolas cross 20.4 eV up, which is the classical barrier to capture without light. Any error in HSE06's gap passes into these energies. This capture is at the level (0/−1), 1.85 eV above the valence-band top and 0.48 eV below the conduction-band bottom. That isn't among the levels above, since the state at a charge of 0 misses being stable by 0.20 eV where it comes nearest. In that state, with one unpaired electron and 84% of the atoms' spin on one Co, it has 3 Zn at 2.52 Å and 3 Te at 2.60 Å. The guest has a host atom's site at a charge of −1 but not at 0, so the zero-phonon line and any relaxation energy include that rearrangement, which a capture may not bring about.", "Where Co has a partly filled d or f shell, its levels are less sure, since its starting structures and spins come mostly from semilocal functionals, and a hybrid too can misplace such a shell."], "on DD-RSH-CAM": ["Our DFT code then relaxed the perfect cell and ten of the defect's structures in DD-RSH-CAM, on the same lattice but without dispersion forces. The perfect cell's atoms hardly moved. The valence-band top is the perfect cell's highest level, moved by DD-RSH-CAM's step from its k-point to the true top, and the gap of 2.8 eV is DD-RSH-CAM's by our DFT code. DD-RSH-CAM's share of exact exchange falls from 100% at short range to 13% at long range, which is the inverse of the crystal's electronic permittivity, and is half way between at 0.4 Å.", "At a charge of 0 the relaxation missed a lower structure, that of the next charge, so its levels aren't settled.", "At each structure's end our DFT code searched for a lower electronic state, with the net spin free. The atoms were held in that search, so it can miss a state that is lower only once they have moved. At a charge of −3 the state that counts is that search's, with opposed moments and no net spin, and lies 1.50 eV below the state with no net spin from which the search began, which is part of its gain on relaxing.", "At a charge of 0 the defect was also relaxed from the structure and spin that it has in HSE06, which gave no clearly lower state that it holds tightly. Last, this hybrid relaxed the defect straight from each supplied structure. At −1 that gave the state that counts, whose gain on relaxing is from there.", "With r²SCAN+rVV10, VASP also relaxed the states that are stable or nearly so in a larger supercell, of 128 atoms whose images lie 17.2 Å apart, and corrected them likewise. That changed their energies by +0.01 eV at +2, 0.00 eV at +1, +0.03 eV at 0, +0.02 eV at −1 and 0.00 eV at −2. DD-RSH-CAM wasn't run in that cell, and its energies at those charges are given the same changes. Any other charge takes the change of the nearest one that was repeated.", "As the Fermi level rises through the gap, the defect's charge seems to go from +2 to +1, then −1. (+2/+1) lies 0.31 eV above the valence-band top and 2.50 eV below the conduction-band bottom. (+1/−1) isn't settled, and came out 2.43 eV above the valence-band top and 0.38 eV below the conduction-band bottom. It takes more than one electron at once (negative U), and there the charge 0 lies 0.17 eV higher.", "That puts (+1/0) 0.54 eV and (0/−1) 0.45 eV below HSE06's conduction-band bottom.", "At a charge of +2, with three unpaired electrons and 92% of the atoms' spin on one Co, it has 3 Te at 2.60 Å and 3 Zn at 2.78 to 2.82 Å. At a charge of +1, with two unpaired electrons and 98% of the atoms' spin on one Co, it has 4 Zn at 2.74 to 2.77 Å and 6 Te at 3.00 to 3.04 Å. At a charge of −1, with two unpaired electrons and 92% of the atoms' spin on one Co, it has 1 Zn at 2.49 Å and 4 Te at 2.60 to 2.68 Å, and one Zn atom has moved 2.6 Å away from it.", "The defect's own relaxation in DD-RSH-CAM gained 0.14 eV at +2, 0.04 eV at +1, 0.03 eV at 0, 0.10 eV at −1, 0.22 eV at −2 and 1.63 eV at −3.", "The following capture's numbers are only for information, and aren't settled, since one of its two states isn't counted as stable. At a charge of −1 the defect can capture a hole from the valence-band top, which frees 2.26 eV. Its luminescence isn't settled, since with the atoms held the charge of 0 came out below its relaxed state, so these numbers are only for information. The relaxation is −0.56 eV within the cell, and −0.50 eV with the correction for its size, which would put the emission's peak at 2.77 eV. This capture is at the level (0/−1), 2.26 eV above the valence-band top and 0.54 eV below the conduction-band bottom. That isn't among the levels above, since the state at a charge of 0 misses being stable by 0.17 eV where it comes nearest. In that state, with three unpaired electrons and 75% of the atoms' spin on one Co, it has 4 Zn at 2.62 to 2.69 Å and 6 Te at 3.04 to 3.10 Å. The guest has a host atom's site at a charge of −1 but not at 0, so the zero-phonon line and any relaxation energy include that rearrangement, which a capture may not bring about.", "Where Co has a partly filled d or f shell, its levels are less sure, since its starting structures and spins come mostly from semilocal functionals, and a hybrid too can misplace such a shell."]}, "run_times": ["HSE06 single point, with a search for lower states, in our DFT code (54 atoms): 14 s on one H200.", "HSE06 relaxation, with a search for lower states, in our DFT code, 3 runs (54 to 55 atoms): 11 to 40 s each on one H100.", "HSE06 band edges of the host in our DFT code (2 atoms): 5 s on 16 vCPUs (AMD EPYC).", "HSE06 relaxation, with a search for lower states, in our DFT code, 9 runs (55 atoms): 561 to 3,649 s each on 8 vCPUs (AMD EPYC, Intel Xeon).", "DD-RSH-CAM single point, with a search for lower states, in our DFT code (54 atoms): 19 s on one H200.", "DD-RSH-CAM relaxation, with a search for lower states, in our DFT code (54 atoms): 18 s on one H200.", "DD-RSH-CAM band edges of the host in our DFT code (2 atoms): 7 s on 16 vCPUs (AMD EPYC).", "DD-RSH-CAM relaxation, with a search for lower states, in our DFT code, 9 runs (55 atoms): 2,715 to 21,751 s each on 8 vCPUs (AMD EPYC, Intel Xeon).", "HSE06 single point, with a search for lower states, in our DFT code (55 atoms): 32 s on one H100.", "DD-RSH-CAM relaxation, with a search for lower states, in our DFT code (55 atoms): 100 s on one H100.", "DD-RSH-CAM single point, with a search for lower states, in our DFT code (55 atoms): 52 s on one H100.", "HSE06 single point of a reference in our DFT code (2 atoms): 239 s on 8 vCPUs (AMD EPYC).", "r²SCAN+rVV10 single point, with a search for lower states, in our DFT code, 4 runs (54 to 55 atoms): 60 to 326 s each on 8 vCPUs (AMD EPYC, Intel Xeon).", "r²SCAN+rVV10 single point of a reference in our DFT code (2 atoms): 22 s on 8 vCPUs (AMD EPYC)."]}